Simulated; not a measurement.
{"formula": "CsAg2P6O18", "space_group": "C2/m", "property": "relaxed structure and formation energy", "method": {"name": "r²SCAN", "program": "dft", "known_error": "On oxides and halides in our tests, it missed measured formation enthalpies by 0.07 eV per atom and volumes by 1% on average. Its competing phases and elements may have used any of our builds. Put on one zero, their energies agreed within 0.13 meV per atom in nine of ten, but about one magnetic run in fifty ended in another state."}, "notes": ["A learned potential took the relaxation's first steps, and DFT finished it. No distortion of lower symmetry was looked for, except any that an order of spins or orbitals brings, so the crystal may be unstable against one.", "The hull is built from a list of measured and predicted phases of these elements, in the same method. Most of those were relaxed by a learned potential and then loosely by DFT, which in a few left the potential's cell as it was.", "In our tests the cohesive energies of 22 transition metals missed by 0.4 eV per atom on average, and a compound carries its elements' errors in proportion.", "A label such as P1 counts that element's sites, in the structure's order.", "The formation energy is relative to bcc Cs, fcc Ag, black P (measured enthalpies usually start from red P or else from white P, which lies higher) and O₂ molecules.", "Our list of phases has no other structure of this formula, so none was compared.", "Without a U, r²SCAN can turn an insulating oxide or halide with moments into a metal.", "r²SCAN can give a metal moments that are too large, or that the real one lacks, and can choose the wrong order."], "caution": "Some of these results are doubtful; see the notes after them.", "structure": {"cell": {"a": 12.67, "b": 13.075, "c": 5.314, "beta": 114.15}, "sites": [["Cs", "2a", 0, 0, 0], ["Ag", "4e", 0.25, 0.25, 0], ["P", "4h", 0, 0.2543, 0.5], ["P", "8j", 0.1697, 0.3871, 0.3762], ["O", "4i", 0.3784, 0, 0.6279], ["O", "8j", 0.0561, 0.3276, 0.3552], ["O", "8j", 0.0889, 0.1903, 0.7206], ["O", "8j", 0.1749, 0.3742, 0.0982], ["O", "8j", 0.2285, 0.1365, 0.3682]], "relaxed_in": "r²SCAN", "before_relaxation": {"source": "a guess, made by putting other elements into another crystal's structure, and relaxing or resizing it with learned potentials", "space_group": "C2/m", "cell": {"a": 12.81, "b": 13.007, "c": 5.309, "beta": 114.07}, "sites": [["Cs", "2a", 0, 0, 0], ["Ag", "4e", 0.25, 0.25, 0], ["P", "4h", 0, 0.2525, 0.5], ["P", "8j", 0.1671, 0.3861, 0.376], ["O", "4i", 0.3802, 0, 0.6264], ["O", "8j", 0.054, 0.326, 0.3497], ["O", "8j", 0.0897, 0.1885, 0.7175], ["O", "8j", 0.1743, 0.3734, 0.0994], ["O", "8j", 0.2327, 0.1379, 0.3674]]}}, "values": {"formation_energy_eV_per_atom": -1.937, "energy_above_hull_meV_per_atom": 0, "cohesive_energy_eV_per_atom": 4.82, "band_gap_eV": 0.0, "states_at_fermi_level_per_eV_per_atom": 0.06, "unenhanced_sommerfeld_coefficient_mJ_per_K2_per_mol_of_atoms": 0.15, "density_g_per_cm3": 3.4, "volume_Å3_per_atom": 14.88, "magnetic_order": "ferromagnetic", "kind_of_order_is_decided_in_this_method": false, "net_moment_μB_per_formula_unit": 1.0, "dimensions_of_bonding": 3, "is_polar": false, "nearest_neighbours_Å": {"P–O": 1.47, "Ag–O": 2.05, "Cs–O": 3.28}, "neighbours": {"Cs": "8 O (4 at 3.28 and 4 at 3.32 Å)", "Ag": "6 O (2 at 2.05, 2 at 2.12 and 2 at 2.56 Å) [AgO₆ octahedron, uneven bonds, angles 87 to 93°]", "P1 and P2": "4 O at 1.47 to 1.60 Å", "O1 and O2": "2 P at 1.57 to 1.60 Å (136 to 147° apart)", "O3": "1 P at 1.50 Å, 1 Ag at 2.12 Å (P–O–Ag 123°) and 1 Cs at 3.32 Å", "O4": "1 P at 1.52 Å and 1 Ag at 2.05 Å (P–O–Ag 123°)", "O5": "1 P at 1.47 Å, 1 Ag at 2.56 Å (P–O–Ag 120°) and 1 Cs at 3.28 Å"}, "lowest_mixture_of_other_formulas": [{"formula": "AgP2O6", "space_group": "C2/c", "share_of_atoms": 0.667, "formation_energy_eV_per_atom": -1.801, "structure_is_from": "OQMD"}, {"formula": "Cs2P4O11", "space_group": "P1", "share_of_atoms": 0.315, "formation_energy_eV_per_atom": -2.325, "structure_is_from": "our own calculations"}, {"formula": "O2", "space_group": "C2/m", "share_of_atoms": 0.018, "formation_energy_eV_per_atom": -0.028, "structure_is_from": "the Materials Project"}], "energy_above_that_mixture_meV_per_atom": -4}, "notes_on_the_results": {"notes": ["The states at the Fermi level are averaged over about 0.1 eV. Its bands overlap so little that this average may be what gives it most of them, so they and the Sommerfeld coefficient are only rough.", "Through its 6 O, Ag shares corners with 6 P. Through its 4 O, each P shares corners with 2 Ag and 2 P (P–O–P 136 to 147°). That count leaves out Cs.", "The relaxed crystal is itself among the listed phases, one built by analogy with a form of CsMn₂P₆O₁₈.", "The magnetic order is undecided, since the lowest states are too close to rank with confidence.", "Any gap is under 0.05 eV, as the valence and conduction bands touch or nearly do."]}, "run_times": {"relaxation_and_ground_state": ["The learned potential PET-MAD, first guess at the structure, which DFT may not use (27 atoms): 14 s on 4 vCPUs (Intel Xeon).", "r²SCAN single point, 21 runs: from 6 s (27 atoms, 81 k-points, light settings) to 2.0 min (54 atoms, 48 k-points, spin-polarised, light settings) on 16 vCPUs, summing to 14 min.", "r²SCAN relaxation (27 atoms, 105 k-points, spin-polarised, 9 steps): 75 s on 16 vCPUs (Intel Xeon).", "r²SCAN single point with band energies, 4 runs (27 atoms, 256 k-points, spin-polarised): from 32 s (bands at 10 k-points) to 2.2 min (bands at 179 k-points) on 16 vCPUs, summing to 4.9 min.", "Together these used 5.4 vCPU-hours."]}}